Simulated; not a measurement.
{"formula": "Ag2CuBrCl2", "space_group": "Cmc2_1", "property": "orbital make-up of the electronic states", "method": {"name": "r²SCAN+rVV10, with Löwdin's projections of the states", "program": "our DFT code", "known_error": "In our tests on 61 crystals, our DFT code and VASP agreed within 0.05 eV on a centre and 1 point on a share nine times in ten, but another choice of orbitals often changes a share by 10 to 60% of itself, and typically moves a centre by 0.1 eV, or by 0.3 for an early metal's d and 0.7 for a metal's p."}, "notes": ["Our DFT code projects the states on free atoms' orbitals, made orthogonal by Löwdin's method, and our own script averages over energy, so counts and shares are approximate.", "A shell's centre is the mean energy of the middle 80% of its filled states, over all its element's atoms, and its marks are the means around their 10% and 90% points. Its count includes its share of the bonds, so a formally empty shell has one too.", "Energies are from the valence-band top, and states are counted down to −12 eV, or −17 for Br 4p and Cl 3p. A shell may have gaps between its marks, so its centre is a mean and needn't be a level. Weight in a distant band can pull a mark far out, and the centre too.", "The shares of the highest filled and the lowest empty state are means over any states that are degenerate with them. Those within 0.3 eV can differ, since a flatter band nearby can outweigh that state.", "These states are calculated without spin–orbit coupling, which would split Br 4p.", "The remaining notes are on the crystal's structure and ground state.", "r²SCAN binds monovalent Cu in halides too weakly against divalent Cu and the metal, by 0.3 to 0.5 eV for each Cu atom in our tests against measurement. So it makes the real CuCl, CuBr and CuI unstable, and halides with less Cu too stable.", "r²SCAN+rVV10 puts Cu's and Ag's filled d levels too high, so such a compound's gap is typically 1 to 2 eV too narrow, and can close."], "caution": "Some of these results are doubtful; see the notes after them.", "values": {"filled_shells": {"Ag 4d": {"electrons_per_atom": 9.9, "centre_eV": -3.02, "lower_mark_eV": -4.7, "upper_mark_eV": -1.7}, "Cu 3d": {"electrons_per_atom": 9.8, "centre_eV": -0.98, "lower_mark_eV": -3.2, "upper_mark_eV": -0.2}, "Br 4p": {"electrons_per_atom": 5.5, "centre_eV": -3.59, "lower_mark_eV": -5.4, "upper_mark_eV": -0.8}, "Cl 3p": {"electrons_per_atom": 5.6, "centre_eV": -3.88, "lower_mark_eV": -5.3, "upper_mark_eV": -1.1}}, "shares_within_0.3_eV_of_the_valence_band_top_percent": {"Cu 3d": 62, "Cl 3p": 15, "Br 4p": 13, "Ag 4d": 8, "the rest": 2}, "shares_within_0.3_eV_of_the_conduction_band_bottom_percent": {"Cu 3d": 11, "Br 4p": 10, "Cl 3p": 6, "Ag 4d": 4, "the rest": 69}, "shares_of_the_highest_filled_state_percent": {"Cu 3d": 58, "Cl 3p": 21, "Br 4p": 14, "Ag 4d": 6, "the rest": 1}, "shares_of_the_lowest_empty_state_percent": {"Cu 3d": 14, "Br 4p": 10, "Ag 4d": 4, "Cl 3p": 3, "the rest": 69}}, "structure": {"cell": {"a": 11.068, "b": 7.174, "c": 6.825}, "sites": [["Ag", "8b", 0.1308, 0.225, 0], ["Cu", "4a", 0, 0.2914, 0.3403], ["Br", "4a", 0, 0.3966, 0.7156], ["Cl", "8b", 0.1716, 0.1156, 0.3557]], "relaxed_in": "r²SCAN+rVV10", "starting_structure": "a calculated one from the Alexandria database"}, "ground_state": {"method": "r²SCAN+rVV10", "program": "our DFT code", "energy_above_hull_meV_per_atom": 40, "magnetic_order": "none"}, "notes_on_the_results": {"notes": ["The rest of the states lies in shells that aren't named, such as most elements' outer s, or in no orbital, as between the atoms. At the conduction-band bottom it is so large that the named shells are a poor description. Most metals' empty p shells aren't projected on, so their neighbours' counts and shares take in part of that weight.", "The remaining notes are on the crystal's structure and ground state.", "The crystal's relaxation moved far from the starting structure."]}, "run_times": {"this_property": ["Our DFT code, r²SCAN+rVV10 single point with density of states (12 atoms, 4×4×4 k-mesh, 648-point k-mesh for the density of states): 40 s on 16 vCPUs (Intel Xeon)."]}}